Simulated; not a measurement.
{"formula": "MgCoSb", "space_group": "P4/nmm", "property": "Mössbauer parameters", "of": {"nucleus": "121Sb"}, "method": {"name": "r²SCAN", "program": "dft", "known_error": "In our tests its isomer shifts missed 16 measured ones by 0.5 mm/s on average, and its quadrupole couplings missed 83 measured ones of various elements, three of them Sb's, by 10% in the median."}, "notes": ["The parameters are for atoms at rest. Velocities are for the γ ray of 37.13 keV. The coupling is eQVzz, for the ground level's tabulated quadrupole moment Q of −543 mb (Stone, IAEA, INDC(NDS)-0833, 2021).", "The hyperfine field rests on the calculated magnetic order, leaves out its orbital and dipolar parts, and isn't given as a value. At Sb in Pd₂MnSb it was 15% too large (Phys. Rev. C 13, OSTI 7362589).", "The isomer shift is against InSb, from the density at the nucleus by a straight line that is fitted to the measured shifts of 16 sites. In our tests that line put InSb itself at +0.47 mm/s, and not at zero. How well it ranks similar crystals hasn't been tested.", "Spin–orbit coupling is left out, which can move the gradients at and beside Sb. In our tests it moved some heavy elements' by next to nothing, and Bi's in Bi₂Se₃ by over half.", "The gradients are those of the magnetic state, whose order, uneven filling of the orbitals or slight distortion can give a site a gradient or an asymmetry that the structure's symmetry forbids.", "The remaining notes are on the crystal's structure and ground state.", "r²SCAN puts the magnetic metals Cr, Fe and Co too low in energy beside many of their compounds, so one that has been made can seem unstable, most of all where that element is among its competing phases.", "r²SCAN can give a metal moments that are too large, or that the real one lacks, and can choose the wrong order."], "values": {"sites": {"Sb": {"isomer_shift_mm_per_s": 1.89, "quadrupole_coupling_mm_per_s": 4.59, "Vzz_1e21_V_per_m2": -10.5, "asymmetry": 0, "Vzz_axis": "along c", "contact_hyperfine_field_T": null}}}, "structure": {"origin_choice": 2, "cell": {"a": 4.219, "c": 6.126}, "sites": [["Mg", "2c", 0.25, 0.25, 0.2795], ["Co", "2a", 0.75, 0.25, 0], ["Sb", "2c", 0.25, 0.25, 0.7568]], "relaxed_in": "r²SCAN", "starting_structure": "a calculated one from the Alexandria database"}, "ground_state": {"method": "r²SCAN", "program": "dft", "energy_above_hull_meV_per_atom": 97, "magnetic_order": "antiferromagnetic"}, "notes_on_the_results": {"notes": ["At Sb the calculation gives a contact hyperfine field of size 5.9 T.", "By Löwdin's projections, Sb's valence shell holds 1.71 s and 4.27 p electrons, of which the p orbital along the axis of Vzz holds 1.50 electrons, and the two across it 1.38 each on average. These counts move charge from anions to cations, so they compare only between sites with like neighbours, and to about 0.03 electron. In our tests an imbalance of under 0.2 electron followed the gradient poorly. In a few test crystals an s electron was worth about −19 mm/s of shift, and a p electron +1."]}, "run_times": {"this_property": ["r²SCAN single point with electric field gradients, 2 runs (12 atoms, spin-polarised): 22 s (392 k-points) and 31 s (864 k-points) on 16 vCPUs (AMD EPYC).", "r²SCAN single point (12 atoms, 392 k-points, spin-polarised): 24 s on 16 vCPUs (AMD EPYC).", "Together these used 21 vCPU-minutes."]}}